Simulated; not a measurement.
{"material": "amorphous Si₆₂Ca₃₈ oxide", "nominal_atomic_percent": {"Ca": 14.5, "O": 61.83, "Si": 23.66}, "how_its_cells_were_made": "The learned potential PET-MAD-S 1.6 cooled 6 melts of about 101 atoms (starting temperature 3200 to 4200 K) at 71 to 92 K/ps, with its pressure corrected to DFT's, to 45% of their starting temperature, and then to 300 K in a few ps. VASP, in r²SCAN+rVV10 without spin, then relaxed each glass's atoms and volume at 0 K. Springs kept the hot anions from pairing. So fast a quench leaves more disorder than a real glass has, and the composition may really crystallise or unmix.", "cell": "Number 3 of 6. One cell's values scatter about the glass's.", "atoms_in_the_cell": {"Ca": 15, "O": 63, "Si": 24}, "structure": {"method": "A learned potential's quench, last relaxed in r²SCAN+rVV10 by our DFT code.", "cubic_cell_side_angstrom": 11.237, "positions_angstrom": {"Ca": [[5.12, 1.41, 1.28], [3.61, 7.31, 9.89], [8.13, 11.04, 0.65], [10.93, 10.8, 5.19], [9.7, 8.56, 9.66], [2.99, 2.86, 9.59], [7.18, 6.54, 7.3], [7.44, 6.75, 1.7], [9.96, 3.55, 5.88], [0.81, 5.52, 8.69], [10.75, 7.88, 1.95], [3.76, 10.48, 8.85], [7.65, 3.35, 0.83], [6.48, 3.07, 6.62], [10.61, 2.61, 2.42]], "O": [[1.75, 10.83, 4.48], [0.09, 7.68, 8.13], [1.68, 8.16, 5.99], [0.7, 3.97, 6.92], [10.1, 4.86, 9.95], [7.83, 9.06, 8.17], [8.24, 8.52, 5.66], [9.54, 4.08, 3.71], [3.79, 10.95, 6.28], [7.71, 5.34, 11.19], [9.64, 7.05, 0.17], [9.04, 7.06, 3.32], [1.98, 3.64, 4.66], [7.58, 9.05, 10.76], [3.04, 11.05, 1.81], [3.35, 5.14, 8.98], [5.4, 3.66, 0.76], [6.23, 10.85, 1.87], [10.67, 1.04, 8.09], [7.46, 0.08, 4.23], [2.07, 0.73, 8.89], [7.42, 2.71, 4.43], [0.68, 0.65, 0.82], [8.43, 1.57, 2.25], [1.79, 1.57, 6.22], [9.87, 2.71, 0.25], [1.32, 9.35, 0.86], [9.82, 1.44, 4.48], [8.9, 10.93, 6.72], [3.62, 1.56, 4.38], [6.7, 1.4, 10.95], [5.11, 10.1, 4.13], [0.14, 10.44, 9.87], [5.98, 10.61, 9.36], [7.31, 8.89, 3.24], [1.54, 6.46, 10.7], [3.69, 9.48, 10.91], [3.99, 3.64, 2.91], [8.58, 6.64, 8.98], [8.22, 0.6, 9.09], [0.3, 4.54, 0.97], [1.79, 6.41, 2.08], [4.47, 6.07, 1.95], [0.69, 10.17, 7.36], [2.92, 4.52, 0.64], [7.12, 4.84, 2.83], [3.23, 6.91, 4.19], [3.47, 8.48, 2.12], [5.61, 7.99, 9.03], [9.97, 9.4, 3.79], [1.82, 2.14, 2.52], [5.75, 1.81, 8.42], [6.27, 10.16, 6.48], [10.06, 9.87, 0.74], [0.91, 3.42, 9.92], [3.16, 1.75, 0.24], [3.37, 3.51, 6.97], [2.59, 8.63, 8.4], [7.88, 4.92, 5.61], [3.16, 6.11, 6.62], [5.53, 5.01, 7.31], [8.57, 2.35, 7.15], [4.4, 8.37, 6.01]], "Si": [[2.17, 1.1, 1.28], [4.3, 4.47, 1.52], [8.94, 5.96, 10.39], [8.31, 1.44, 3.85], [6.61, 0.92, 9.42], [0.67, 0.09, 8.56], [10.89, 3.73, 10.84], [3.24, 6.97, 2.6], [8.72, 8.45, 4.03], [1.24, 8.6, 7.54], [1.92, 3.21, 6.26], [2.7, 0.52, 5.3], [0.22, 10.42, 0.27], [1.6, 5.48, 0.7], [3.95, 4.99, 7.51], [6.51, 10.32, 3.32], [3.1, 7.42, 5.71], [2.86, 2.78, 3.62], [2.96, 9.59, 1.06], [7.81, 9.72, 6.7], [4.88, 9.88, 5.7], [9.08, 1.0, 7.78], [6.68, 9.09, 9.45], [7.98, 4.34, 4.07]]}}, "density": {"method": "The volume that VASP's r²SCAN+rVV10 gave after the learned potential's quench.", "known_error": "It was 4% from the measured density (root mean square) in 45 oxide glasses and dense films.", "g_per_cm3": 2.67}, "thermal_conductivity": {"method": "Calculated by the harmonic theory of Allen and Feldman, in r²SCAN+rVV10 without spin, by our plane-wave PAW DFT code. That relaxed the cell's atoms again at its volume, to 0.003 eV/Å, and found its force constants by perturbation theory, at 500 eV and Γ. They were interpolated to 4×4×4 wavevectors, with the long-ranged forces of the Born charges. A mode's diffusivity sums its couplings to the others by the heat flux, and we gave that sum's delta function a Gaussian's standard deviation of 1.3 meV, which is four spacings of the lower half of the modes. The modes have Bose–Einstein statistics, and the structure is frozen at every temperature. Anharmonicity, the long free paths of sound waves, any electrons' heat and a film's interfaces are left out.", "known_error": "It usually reads low, and it failed its check on films. For about 55 bulk oxide glasses at room temperature, it gave a median 0.8 of the measured value, and 0.65 to 1.1 for eight in ten. About a quarter of those were measured as diffusivities, which we multiplied by our own heat capacities. For 19 oxide and nitride films the median was 0.8 too, but that range was 0.5 to 1.6, and it predicted the changes between one laboratory's films no better than assuming none. In–Zn and In–Ga–Zn oxides read 0.45 to 0.75, and no oxide of Hf or Zr could be checked. Other temperatures are nearly unchecked, and the cold values can be much lower still, as Si₃N₄'s was at 100 K.", "at_300_k_w_per_m_k": 0.781, "along_x_y_and_z_at_300_k_w_per_m_k": [0.72, 0.846, 0.777], "by_temperature_w_per_m_k": {"100 K": 0.433, "150 K": 0.576, "200 K": 0.669, "250 K": 0.733, "300 K": 0.781, "400 K": 0.845, "500 K": 0.886, "600 K": 0.912}}, "dielectric_response": {"method": "Perturbation theory in r²SCAN+rVV10 by our DFT code, on a shifted 2×2×2 mesh, with the ions' part from the harmonic modes at Γ. One soft mode can dominate that part in a cell.", "known_error": "These weren't themselves checked against measurements. In 356 oxide cells both constants were a median 2% above those of a method in VASP, whose static constant erred by about 25% against measured oxides. That one was 1.6 to 1.8 times too high for five of nine films with much La or Zr, and only 0.4 to 0.6 of the four highest measured constants, those of Nb₂O₅, SrTa₂O₆, LaLuO₃ and a bismuth borate.", "electronic_dielectric_constant": 2.54, "static_dielectric_constant": 7.44, "mean_born_charges_e": {"Ca": 2.34, "O": -1.72, "Si": 3.07}}, "run_times": ["r²SCAN+rVV10 relaxation, perturbation theory with a field and Allen–Feldman sums in our DFT code (102 atoms): 474 s on 16 vCPUs (Intel Xeon)."]}